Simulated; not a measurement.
{"formula": "Hf3Zr2N4", "space_group": "C2/m", "property": "band gap", "method": {"name": "HSE06, without phonons or spin–orbit coupling", "program": "dft", "known_error": "In our tests HSE06 closed several narrow gaps, of up to 0.3 eV, and an optical one of 0.75 eV. A zero can also be false where the real crystal has a lower symmetry."}, "notes": ["The calculation keeps the crystal's symmetry, so it could miss a gap that needs orbitals or charges to order, or atoms to pair."], "structure": {"cell": {"a": 10.627, "b": 3.203, "c": 7.936, "beta": 119.16}, "sites": [["Hf", "2a", 0, 0, 0], ["Hf", "4i", 0.2019, 0, 0.8013], ["Zr", "4i", 0.3944, 0, 0.6005], ["N", "4i", 0.1983, 0, 0.289], ["N", "4i", 0.3959, 0, 0.0904]], "relaxed_in": "r²SCAN", "starting_structure": "a calculated one from the Alexandria database"}, "values": {"band_gap_eV": 0.0}, "ground_state": {"method": "r²SCAN", "program": "dft", "energy_above_hull_meV_per_atom": 44, "band_gap_eV": 0.0, "band_gap_with_spin_orbit_eV": 0.0, "magnetic_order": "none"}, "run_times": {"this_property": ["HSE06 single point with band energies (9 atoms, 144 k-points, bands at 14 k-points): 4.4 min on 16 vCPUs (AMD EPYC)."]}}